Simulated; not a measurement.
{"formula": "Ag5OF4", "space_group": "I4/m", "property": "band gap", "method": {"name": "HSE06, without phonons or spin–orbit coupling", "program": "dft", "known_error": "In our tests HSE06 and r²SCAN disagreed on which magnets are half-metals, as on Co₂MnSi and Co₂FeSi, and we have no test of one spin's gap against measurement."}, "notes": ["HSE06 exaggerates a metal's splitting of the spins, and can make a half-metal of one that really has no such gap, or no moments.", "The calculation keeps the crystal's symmetry, so it could miss a gap that needs orbitals or charges to order, or atoms to pair.", "The remaining notes are on the crystal's structure and ground state.", "Without a U, r²SCAN can turn an insulating oxide or halide with moments into a metal.", "r²SCAN can give a metal moments that are too large, or that the real one lacks, and can choose the wrong order."], "caution": "The crystal's structure or ground state is in some doubt; see the notes after the results.", "structure": {"cell": {"a": 7.67, "c": 4.811}, "sites": [["Ag", "2a", 0, 0, 0], ["Ag", "8h", 0.2267, 0.3978, 0], ["O", "2b", 0, 0, 0.5], ["F", "8h", 0.0575, 0.6881, 0]], "relaxed_in": "r²SCAN", "starting_structure": "a calculated one from the Alexandria database"}, "values": {"band_gap_eV": 0.0, "sizes_of_the_largest_moments_within_atomic_spheres_μB": {"O": 0.39, "Ag": 0.12}}, "ground_state": {"method": "r²SCAN", "program": "dft", "energy_above_hull_meV_per_atom": 41, "band_gap_eV": 0.0, "magnetic_order": "ferromagnetic", "kind_of_order_is_decided_in_this_method": false}, "notes_on_the_results": {"notes": ["It is a half-metal in HSE06: the majority spin has a gap of 1.06 eV, with the Fermi level about 0.4 eV above the gap's lower edge.", "In r²SCAN it isn't a half-metal.", "The remaining notes are on the crystal's structure and ground state.", "The magnetic order is undecided, since the lowest states are too close to rank with confidence."]}, "run_times": {"this_property": ["HSE06 single point with band energies (10 atoms, 6×6×6 k-mesh, bands at 4 k-points, spin-polarised): 7.2 min on 16 vCPUs (AMD EPYC).", "PBEsol+U single point (10 atoms, 3×3×3 k-mesh, spin-polarised): 7 s on 4 vCPUs (AMD EPYC).", "HSE06 single point (10 atoms, 6×6×6 k-mesh, spin-polarised): 4.0 min on 16 vCPUs (AMD EPYC).", "Together these used 3.0 vCPU-hours."]}}